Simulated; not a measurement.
{"formula": "DyNiSb", "space_group": "F-43m", "property": "relaxed structure and ground state", "method": {"name": "PBE+D3", "program": "our DFT code", "in_general": "The crystal is relaxed with density functional theory in our DFT code, a plane-wave PAW code, using PBE+D3, with spin. That is PBE, a GGA functional, with the D3(BJ) correction for dispersion forces. DFT starts from a learned potential's guess (PET-MAD or PET-OMat) where that lies near the starting structure, and from the starting structure too where the guess goes far. A few collinear magnetic orders are tried wherever a moment survives, and the relaxation keeps the starting symmetry unless such an order lowers it. All this is at 0 K, for perfectly ordered crystals, without zero-point energy, spin–orbit coupling or a Hubbard U.", "caveats": ["Holding 4f in the core can leave false steps in formation energy against La and Lu, which keep it in the valence. We haven't measured them in PBE+D3. A frozen 4f shell overstates the lanthanides' contraction. In our r²SCAN tests against measured cells, insulators' volumes were typically 2% too large with Pr or Nd and 1 to 2% too small with Dy to Tm, against 0.5% too large with Y, La or Lu.", "Our PAW files hold the 4f electrons of Dy in the core, as those of a trivalent ion, so its 4f moments and levels are left out unless a method treats that shell by name."]}, "notes": ["Dy is calculated as trivalent, with its 4f electrons held in the core, so their moment and levels are left out. Its PAW file is pslibrary's, regenerated by Quantum ESPRESSO 7.5's atomic code with an added f projector that was set by agreement with VASP.", "Holding 4f in the core can leave false steps in formation energy against La and Lu, which keep it in the valence. We haven't measured them in PBE+D3. A frozen 4f shell overstates the lanthanides' contraction. In our r²SCAN tests against measured cells, insulators' volumes were typically 2% too large with Pr or Nd and 1 to 2% too small with Dy to Tm, against 0.5% too large with Y, La or Lu."], "structure": {"cell": {"a": 6.27}, "sites": [["Dy", "4a", 0, 0, 0], ["Ni", "4c", 0.25, 0.25, 0.25], ["Sb", "4b", 0.5, 0.5, 0.5]], "relaxed_in": "PBE+D3", "starting_structure": "a measured one from the Crystallography Open Database", "before_relaxation": {"space_group": "F-43m", "cell": {"a": 6.308}, "sites": [["Dy", "4a", 0, 0, 0], ["Ni", "4c", 0.25, 0.25, 0.25], ["Sb", "4b", 0.5, 0.5, 0.5]]}}, "values": {"volume_Å3_per_atom": 20.54, "density_g_per_cm3": 9.24, "formation_energy_eV_per_atom": -0.946, "band_gap_eV": 0.33, "least_direct_gap_eV": 1.25, "magnetic_order_without_4f_moments": "none"}, "measured": ["Measured at an unlisted temperature: a = 6.308 Å (Proc. Rare Earth Res. Conf., 11th 2, 642, 1974; COD 1524279). The relaxed volume is 1.8% smaller."], "notes_on_the_results": {"notes": ["Relaxed DyNiSb: space group F-43m, 3 atoms in the primitive cell, 20.54 Å³ per atom, 9.24 g/cm³", "Neighbours: Dy has 4 Ni at 2.72 Å and 6 Sb at 3.14 Å. Ni has 4 Dy at 2.72 Å and 4 Sb at 2.72 Å. Sb has 4 Ni at 2.72 Å and 6 Dy at 3.14 Å.", "Formation energy: −0.946 eV per atom, from hcp Dy (space group P6_3/mmc), ferromagnetic fcc Ni (space group Fm-3m) and rhombohedral Sb (space group R-3m).", "Magnetism: no moments survive from a start with parallel spins. Dy's 4f moment is left out, since its 4f electrons are held in the core.", "Band gap (PBE+D3): 0.33 eV, indirect, from Γ to X. The least direct gap is 1.25 eV, at a point near k = (0.17, 0.06, 0). Here k is in the reciprocal axes of the conventional cell."]}, "run_times": {"this_calculation": ["Our DFT code, PBE+D3 single point, 5 runs (3 atoms): from 1 s (6×6×6 k-mesh, spin-polarised, light settings) to 4 s (5×5×5 k-mesh, spin-polarised) on 4 vCPUs, summing to 11 s.", "Our DFT code, PBE+D3 relaxation (3 atoms, 7×7×7 k-mesh, 5 steps): 4 s on 4 vCPUs (AMD EPYC).", "Our DFT code, PBE+D3 single point with band energies, 3 runs (3 atoms, 7×7×7 k-mesh): from 1 s (bands at 11 k-points) to 2 s (bands at 73 k-points) on 4 vCPUs (AMD EPYC), summing to 4 s.", "s-dftd3, D3 dispersion energies at several volumes (3 atoms): 1 s on 4 vCPUs (AMD EPYC).", "Together these used 80 vCPU-seconds."]}}